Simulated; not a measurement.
{"formula": "WMn2B", "space_group": "Cmcm", "property": "magnetic ground state among collinear orders", "method": {"name": "r²SCAN", "program": "dft", "known_error": "On metals of V to Ni other than oxides and halides in our tests, it told rightly whether a magnet has a net moment or is an antiferromagnet in 82 of 96, made strong magnets' net moments 14% too large on average, and gave moments to 13 of 22 that have no magnetic order. Its competing phases and elements may have used any of our builds. Put on one zero, their energies agreed within 0.13 meV per atom in nine of ten, but about one magnetic run in fifty ended in another state."}, "notes": ["The moments are spins alone, and a site's is that within a sphere whose radius is about 0.4 of its atom's shortest bond.", "The values with spin–orbit coupling rest on a further run, with no atom moved and the spins started along c. All the others leave it out.", "Plain r²SCAN's moments in the antiferromagnetic metals that we tested were about right where the measured ones are large, but 1 to 2 μB too high where those are about 2 μB or less. Plain r²SCAN also gives moments, small or large, to many metals that have no magnetic order."], "caution": "Some of these results are doubtful; see the notes after them.", "values": {"magnetic_order": "antiferromagnetic", "kind_of_order_is_decided_in_this_method": true, "net_moment_μB_per_formula_unit": 0.0, "site_moments_μB": {"W": [0.13, -0.13], "Mn": [1.86, -1.86], "B": [0.12, -0.12]}, "with_spin_orbit": {"sizes_of_spin_moments_μB": {"Mn": 1.85}}, "without_it_on_the_same_k_points": {"sizes_of_spin_moments_μB": {"Mn": 1.86}}, "list_of_orders": [{"order": "the ground state's order (spins opposed in none of the Mn–Mn pairs at 2.45 Å, none at 2.54 Å and all at 2.62 Å)", "energy_meV_per_magnetic_atom": -25}, {"order": "parallel spins", "energy_meV_per_magnetic_atom": 0}, {"order": "spins opposed in all of the Mn–Mn pairs at 2.45 Å, all at 2.54 Å and all at 2.62 Å", "energy_meV_per_magnetic_atom": 15.3}, {"order": "spins opposed in half of the Mn–Mn pairs at 2.45 Å, half at 2.54 Å and half at 2.62 Å", "energy_meV_per_magnetic_atom": 44}]}, "structure": {"cell": {"a": 3.09, "b": 8.541, "c": 6.559}, "sites": [["W", "4c", 0, 0.058, 0.25], ["Mn", "8f", 0, 0.3538, 0.0538], ["B", "4c", 0, 0.7672, 0.25]], "relaxed_in": "r²SCAN", "starting_structure": "a calculated one, made by putting other elements into a structure from the Materials Project or the Crystallography Open Database and relaxing it with the learned potential PET-OMat"}, "ground_state": {"method": "r²SCAN", "program": "dft", "energy_above_hull_meV_per_atom": 68}, "notes_on_the_results": {"notes": ["By their coarse meshes of k-points, the list's energies can be several meV off.", "Spins are parallel out to 2.57 Å, and opposed in all of the Mn–Mn pairs at 2.60 Å and in none at 3.09 Å. The spins form (010) layers 1.8 to 2.5 Å apart, two up and two down.", "This is the lowest state found from 19 collinear starts. The list's distances and energies, per Mn, are from rougher runs with fewer k-points, on the structure relaxed from parallel spins. With the two compared states relaxed and with the full k-points, this state lies 39 meV per Mn below parallel spins. The list leaves out further states, from +55 up."]}}